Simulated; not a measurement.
{"formula": "CsAgInF6", "space_group": "Imma", "property": "effective masses", "method": {"name": "r²SCAN without spin–orbit coupling or phonons, as the bare bands' conductivity masses, averaged over each edge's carriers at 300 K", "program": "The DFT code and BoltzTraP2 26.3.1", "known_error": "We have no test on magnets or on bands as narrow as its holes', whose masses depend strongly on the functional, and whose real carriers often hop as small polarons."}, "notes": ["A carrier's mass is the harmonic mean over directions.", "The distance to the next band is the least at one k-point, among the states within 0.1 eV of the edge.", "Spin–orbit coupling on its heavy atoms can change the masses markedly.", "The moments are held in their order, which a real crystal may have lost at 300 K. Another order, even of nearly the same energy, can halve or double a heavy mass.", "Values are capped at 50 mₑ. A heavier mass is only rough, and the interpolation's noise can make it far too light.", "Coordinates of k are in the reciprocal axes of the conventional cell.", "The remaining notes are on the crystal's structure and ground state.", "r²SCAN can choose the wrong magnetic order, or give one to a crystal that really has none."], "caution": "Some of these results are doubtful; see the notes after them.", "structure": {"cell": {"a": 7.544, "b": 8.098, "c": 11.085}, "sites": [["Cs", "4e", 0, 0.25, 0.6425], ["Ag", "4c", 0.25, 0.25, 0.25], ["In", "4a", 0, 0, 0], ["F", "4e", 0, 0.25, 0.3218], ["F", "4e", 0, 0.25, 0.9526], ["F", "16j", 0.196, 0.0272, 0.1278]], "relaxed_in": "r²SCAN", "starting_structure": "a calculated one from the Materials Project"}, "values": {"electron_mass_mₑ": 2.6, "electron_masses_by_direction_mₑ": {"along a": 0.91, "along b": 34, "along c": "over 50"}, "electron_density_of_states_mass_mₑ": 7.1, "effective_density_of_conduction_states_at_300_K_per_cm3": 4.7e+20, "conduction_bottom_at": "zone-boundary point k = (0.5, 0, 0.5)", "distance_to_the_next_conduction_band_of_its_spin_eV": 3.53, "hole_mass_mₑ": 7.0, "hole_masses_by_direction_mₑ": {"along c": 4.8, "along b": 7.0, "along a": 13}, "hole_density_of_states_mass_mₑ": 6.0, "effective_density_of_valence_states_at_300_K_per_cm3": 3.7e+20, "valence_top_at": "Γ", "distance_to_the_next_valence_band_of_its_spin_eV": 0.25}, "ground_state": {"method": "r²SCAN", "program": "dft", "energy_above_hull_meV_per_atom": 36, "magnetic_order": "antiferromagnetic"}, "notes_on_the_results": {"notes": ["Electrons, whose edge lies at the zone-boundary point k = (0.5, 0, 0.5): 0.91 mₑ along a, 33.5 along b and 60 along c, with a harmonic mean of 2.62. Their density-of-states mass, with all bands and valleys, is 7.10 mₑ. At the edge's own wavevector, the next band of its spin lies 4.10 eV higher. Among the states within 0.1 eV of the edge, that vertical distance falls to about 3.53 eV.", "The gap of these bands, 0.79 eV, is well under HSE06's, 2.61, so their edges may be other states than the real ones, or have other shapes.", "The remaining notes are on the crystal's structure and ground state.", "Started from a learned potential's guess instead, DFT relaxes the crystal into another form, with space group C2/c and 18.80 Å³ per atom, which is 5 meV per atom lower.", "Without a U, the gap in r²SCAN of a compound with moments on an open d shell can be several times too narrow."]}, "run_times": {"this_property": ["r²SCAN single point with band energies, 5 runs (18 atoms, 5×5×5 k-mesh, spin-polarised): from 33 s (bands at 57 k-points) to 84 s (bands at 320 k-points) on 16 vCPUs (Intel Xeon), summing to 5.3 min.", "BoltzTraP2, band interpolation and Boltzmann transport (18 atoms, 8 bands, 574 irreducible k-points): 6 s on 4 vCPUs (AMD EPYC).", "Together these used 85 vCPU-minutes."]}}